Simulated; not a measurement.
{"formula": "C6H12N2O4Pd", "space_group": "P-1", "property": "spin–orbit splittings at the band edges", "method": {"name": "r²SCAN with spin–orbit coupling", "program": "dft", "known_error": "In our tests on 11 semiconductors with no atom heavier than tellurium, r²SCAN's split-off energies were typically 5% under the measured ones (in Carrier and Wei, arXiv:cond-mat/0403409), while its gaps are usually too narrow, and its spin splittings have had only one test against measurement (Sakano et al., arXiv:1205.3005)."}, "notes": ["The bands, and so the gap, were made self-consistent with spin–orbit coupling, with no atom moved.", "The crystal has an inversion, which with time reversal keeps every level twofold, so no band's spins are split.", "Coordinates of k are in the reciprocal axes of the conventional cell.", "The remaining notes are on the crystal's structure and ground state.", "In a crystal of molecules, the gap in r²SCAN+rVV10 was typically 35 to 45% narrower than by G₀W₀ in our tests."], "structure": {"cell": {"a": 4.354, "b": 8.854, "c": 11.336, "alpha": 107.71, "beta": 90.71, "gamma": 95.78}, "sites": [["N", "2i", 0.0521, 0.3498, 0.3468], ["N", "2i", 0.0589, 0.3588, 0.0851], ["H", "2i", 0.0827, 0.6365, 0.9865], ["H", "2i", 0.0916, 0.6481, 0.5816], ["H", "2i", 0.1322, 0.876, 0.9527], ["H", "2i", 0.1364, 0.886, 0.7365], ["H", "2i", 0.11, 0.1794, 0.6682], ["H", "2i", 0.2133, 0.1361, 0.3501], ["H", "2i", 0.2205, 0.1486, 0.9766], ["H", "2i", 0.2599, 0.4122, 0.3844], ["H", "2i", 0.2669, 0.4224, 0.0813], ["H", "2i", 0.3308, 0.0358, 0.1385], ["H", "2i", 0.4485, 0.077, 0.6432], ["H", "2i", 0.4906, 0.2377, 0.1899], ["Pd", "2i", 0.1416, 0.529, 0.7558], ["C", "2i", 0.0929, 0.181, 0.2847], ["C", "2i", 0.0985, 0.1892, 0.0625], ["C", "2i", 0.2722, 0.1585, 0.1681], ["C", "2i", 0.3633, 0.1934, 0.6731], ["C", "2i", 0.4714, 0.283, 0.8063], ["C", "2i", 0.4711, 0.2877, 0.5864], ["O", "2i", 0.3512, 0.7665, 0.4961], ["O", "2i", 0.3453, 0.7716, 0.1376], ["O", "2i", 0.3649, 0.4177, 0.8578], ["O", "2i", 0.3693, 0.4246, 0.6027]], "relaxed_in": "r²SCAN+rVV10", "starting_structure": "a measured one from the Crystallography Open Database"}, "values": {"r²SCAN_gap_without_the_coupling_eV": 3.3, "r²SCAN_gap_with_the_coupling_eV": 3.25, "valence_top_at": "zone-boundary point k = (0.5, 0, −0.5)", "conduction_bottom_at": "zone-boundary point k = (0.5, 0, 0)", "valence_spin_splitting_meV": 0, "valence_spin_splitting_coefficient_α_eV_Å": 0, "conduction_spin_splitting_meV": 0, "conduction_spin_splitting_coefficient_α_eV_Å": 0}, "ground_state": {"method": "r²SCAN+rVV10", "program": "dft", "energy_above_hull_meV_per_atom": 128, "magnetic_order": "none"}, "notes_on_the_results": {"notes": ["Without the coupling, neither edge is a threefold level that lies clear of the other bands, so no split-off energy is given."]}, "run_times": {"this_property": ["r²SCAN single point, 2 runs (50 atoms): 7 s (30 k-points) and 20 s (108 k-points) on 16 vCPUs.", "r²SCAN single point with band energies, 3 runs (50 atoms, 30 k-points): from 9 s (bands at 15 k-points) to 30 s (bands at 106 k-points) on 16 vCPUs, summing to 49 s.", "r²SCAN+SOC single point with band energies (50 atoms, 30 k-points, with a search for the band edges over many further k-points): 20 s on 16 vCPUs (AMD EPYC).", "Together these used 26 vCPU-minutes."]}}